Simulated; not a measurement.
{"formula": "V(C4O4)(OH)·3H2O", "space_group": "P-1", "property": "Bader charges", "method": {"name": "r²SCAN+U+rVV10 (U = 1 eV on V), with Bader's analysis of the density", "program": "our DFT code", "known_error": "In our tests on over 100 crystals, our DFT code's and VASP's mean charges of an element differed by 0.01 e in the median, and by about 0.3 e at most, in perchlorates, where our DFT code's match a calculation with all the electrons."}, "notes": ["Sites are numbered by element in the order of the structure's list, and are given only where an element's atoms differ by 0.05 e or more.", "A Bader charge is not an oxidation state: in a salt it's usually smaller, and in an alloy it also counts how the atoms share the space.", "Our own script averages the atoms' charges, and gives any maximum of the density on a bond between two like atoms of a non-metal or metalloid to those atoms.", "The remaining notes are on the crystal's structure and ground state.", "In our tests on oxides, the gap in r²SCAN with a U missed measured ones by 0.5 eV on average, and was about as often too wide as too narrow.", "r²SCAN+U+rVV10 can choose the wrong magnetic order, or give one to a crystal that really has none."], "caution": "The crystal's structure or ground state is in some doubt; see the notes after the results.", "values": {"mean_charges_e": {"V": 2.03, "H": 0.65, "C": 0.88, "O": -1.27}, "charges_of_unlike_sites_e": {"C1": 0.85, "C2": 0.93, "C3": 0.85, "C4": 0.9}, "mean_basin_volumes_Å3": {"V": 7.9, "H": 1.6, "C": 7.4, "O": 16.6}}, "structure": {"cell": {"a": 7.335, "b": 7.265, "c": 8.183, "alpha": 105.64, "beta": 96.77, "gamma": 112.16}, "sites": [["V", "2i", 0.1948, 0.1942, 0.1061], ["H", "2i", 0.0829, 0.8393, 0.1504], ["H", "2i", 0.1104, 0.4852, 0.78], ["H", "2i", 0.1665, 0.7127, 0.915], ["H", "2i", 0.2867, 0.5538, 0.0495], ["H", "2i", 0.3634, 0.6142, 0.2607], ["H", "2i", 0.4145, 0.7067, 0.7853], ["H", "2i", 0.4724, 0.2268, 0.3685], ["C", "2i", 0.0705, 0.878, 0.644], ["C", "2i", 0.1453, 0.8781, 0.4851], ["C", "2i", 0.2538, 0.0674, 0.7466], ["C", "2i", 0.3272, 0.0743, 0.5896], ["O", "2i", 0.0767, 0.8813, 0.0453], ["O", "2i", 0.0767, 0.7653, 0.3282], ["O", "2i", 0.0935, 0.2346, 0.3291], ["O", "2i", 0.2237, 0.6148, 0.8633], ["O", "2i", 0.2743, 0.5001, 0.1482], ["O", "2i", 0.3254, 0.1894, 0.9032], ["O", "2i", 0.4546, 0.2366, 0.2492], ["O", "2i", 0.4782, 0.204, 0.5612]], "relaxed_in": "r²SCAN+U+rVV10 (U = 1 eV on V)", "starting_structure": "a measured one from the Crystallography Open Database"}, "ground_state": {"method": "r²SCAN+U+rVV10", "program": "our DFT code", "energy_above_hull_meV_per_atom": 134, "magnetic_order": "ferromagnetic", "kind_of_order_is_decided_in_this_method": false}, "notes_on_the_results": {"notes": ["The basins leave out 4% of the cell, where the density is under 0.001 electrons per bohr³.", "The remaining notes are on the crystal's structure and ground state.", "Its volume ends 5% smaller than in the measured structure from which it began. The calculation leaves out thermal and zero-point expansion.", "The magnetic order is undecided, since the lowest states are too close to rank with confidence.", "The gap depends on the order: in r²SCAN+U+rVV10 and on the same k-points, another state, with opposed spins and no net moment, has a gap that is 0.06 eV wider."]}, "run_times": {"this_property": ["Our DFT code, r²SCAN+U+rVV10 single point with Bader charges (40 atoms, 100 k-points, spin-polarised): 1.9 min on 16 vCPUs (Intel Xeon)."]}}